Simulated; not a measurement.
{"formula": "LaSc(BO3)2", "space_group": "R-3", "property": "dielectric response", "method": {"name": "r²SCAN perturbation theory, at 0 K", "program": "dft", "known_error": "In our tests against measurements, in r²SCAN, electronic permittivities under 5, in transition metals' compounds, were typically 10% off (4 crystals), and static ones under 20 were 4% off (85, mostly measured at room temperature)."}, "notes": ["The indices and the reflectance, at normal incidence, hold well below the gap and above the vibrations, and the polarisability is by Clausius and Mossotti's relation. A single permittivity is a mean over directions, and the single index and the reflectance follow from the mean electronic permittivity. The principal indices are listed lowest first, and the birefringence is their spread.", "Tensors have x along a and y in the plane of a and b, and a Born tensor is that of the atom at its site's listed position, with a row for each direction of the field.", "The listed frequencies are harmonic, at Γ and transverse, with each degenerate set given once. Stability away from Γ wasn't calculated.", "The remaining notes are on the crystal's structure and ground state.", "The gap in r²SCAN is typically 20 to 30% too narrow, by our tests."], "values": {"static_permittivity": 17.1, "electronic_permittivity": 3.46, "ionic_permittivity": 13.6, "refractive_index": 1.86, "principal_refractive_indices": [1.799, 1.889, 1.889], "birefringence": 0.09, "reflectance_below_the_gap": 0.09, "electronic_polarisability_Å3_per_formula_unit": 12.7, "static_permittivity_tensor": [[18.1, 0, 0], [0, 18.1, 0], [0, 0, 14.9]], "electronic_permittivity_tensor": [[3.57, 0, 0], [0, 3.57, 0], [0, 0, 3.24]], "born_charges_e": [{"site": "La", "mean": 4.23, "tensor": [[4.17, 0.04, 0], [-0.04, 4.17, 0], [0, 0, 4.35]]}, {"site": "Sc", "mean": 3.97, "tensor": [[3.94, -0.1, 0], [0.1, 3.94, 0], [0, 0, 4.04]]}, {"site": "B", "mean": 2.24, "tensor": [[3.03, -0.01, 0], [0.01, 3.03, 0], [0, 0, 0.64]]}, {"site": "O", "mean": -2.11, "tensor": [[-2.29, -0.44, -0.57], [-0.47, -2.43, 0.26], [-0.53, 0.27, -1.61]]}], "infrared_active_frequencies_cm-1": [91, 110, 222, 266, 326, 348, 610, 725, 947, 1223], "permittivity_that_each_adds": [5.97, 2.43, 0.25, 0.6, 2.88, 0.71, 0.05, 0.14, 0.0, 0.56], "other_optical_frequencies_cm-1": [189, 230, 351, 431, 618, 751, 954, 1242], "highest_polar_longitudinal_frequency_cm-1": 1372}, "structure": {"cell": {"a": 4.978, "c": 16.524}, "sites": [["La", "3a", 0, 0, 0], ["Sc", "3b", 0, 0, 0.5], ["B", "6c", 0, 0, 0.2413], ["O", "18f", 0.0379, 0.4145, 0.9101]], "relaxed_in": "r²SCAN", "starting_structure": "a calculated one, made by putting other elements into a structure from the Materials Project or the Crystallography Open Database and relaxing it with the learned potential PET-OMat"}, "ground_state": {"method": "r²SCAN", "program": "dft", "energy_above_hull_meV_per_atom": 16, "magnetic_order": "none"}, "notes_on_the_results": {"notes": ["Of the 13.6 that the ions add to the mean permittivity, 5.97 comes from the vibration at 91 cm⁻¹ (kinetic energy 46% O and 41% La), 2.88 from that at 326 cm⁻¹ (54% Sc and 42% O) and 2.43 from that at 110 cm⁻¹ (66% O and 30% La). The polar vibrations' mean frequency, weighted by what each adds and taken over inverse squares, is 119 cm⁻¹.", "The lowest optical vibration's kinetic energy is 46% O and 41% La, and the highest one's 75% B and 25% O.", "The structure's symmetry forbids piezoelectricity."]}, "run_times": {"this_property": ["r²SCAN DFPT Γ-point phonons, permittivity and Born charges with their ground state (10 atoms, 81 k-points, further k-points of its own for the field's response): 21 s on 4 vCPUs (AMD EPYC 9R45)."]}}